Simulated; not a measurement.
{"formula": "Cd2ZnSe3", "space_group": "Imm2", "property": "Pockels effect", "method": {"name": "r²SCAN perturbation theory for χ⁽²⁾, the Raman tensors and the Born charges, and r²SCAN+rVV10 finite displacements for the vibrations at Γ, in a clamped cell at 0 K and at low optical frequency", "program": "The DFT code, with our own scripts for combining those by Veithen, Gonze and Ghosez's formula", "known_error": "In our tests on three crystals whose gaps in r²SCAN are under 1.5 eV, CdSe's r was 0.9 times the measured one, GaAs's 1.4 times, and CuCl's had the wrong sign."}, "notes": ["r is in Voigt's notation, with x, y and z along a, b and c. Symmetry gives the entries that aren't listed, and all change sign in the inverted crystal.", "Each largest value is over all polarisations of the light and directions of the field. The field's sense, which isn't given, is the one that makes r positive, and its parts' signs follow that.", "A field E changes the refractive index n by −n³rE/2.", "The remaining notes are on the crystal's structure and ground state.", "The gap in r²SCAN+rVV10 is typically 20 to 30% too narrow, by our tests."], "values": {"largest_r_pm_per_V": 4.01, "largest_n3r_pm_per_V": 67.0, "largest_n3r_over_the_permittivity_along_the_field_pm_per_V": 6.85, "of_the_largest_r": {"light_polarised": "at θ = 54° from z and φ = 90° from x", "field": "at θ = 55° from z and φ = 90° from x", "electrons_part_pm_per_V": 3.39, "ions_part_pm_per_V": 0.62, "clamped_permittivity_along_the_field": 9.79, "vibrations_that_give_most": [{"frequency_cm-1": 188, "part_pm_per_V": 0.13, "kinetic_energy": "81% on Se and 13% on Cd"}, {"frequency_cm-1": 138, "part_pm_per_V": 0.1, "kinetic_energy": "60% on Cd, 21% on Se and 18% on Zn"}, {"frequency_cm-1": 144, "part_pm_per_V": 0.1, "kinetic_energy": "51% on Cd, 30% on Zn and 19% on Se"}]}, "r_pm_per_V": {"r42": 3.46, "r23": 3.41, "r51": -3.31, "r13": -3.06, "r33": 0.17}, "electrons_parts_pm_per_V": {"r42": 2.92, "r23": 2.92, "r51": -2.59, "r13": -2.61, "r33": 0.12}, "ions_parts_pm_per_V": {"r42": 0.54, "r23": 0.49, "r51": -0.73, "r13": -0.45, "r33": 0.06}, "refractive_indices_for_light_polarised": {"along a": 2.547, "along b": 2.558, "along c": 2.556}}, "structure": {"cell": {"a": 4.179, "b": 12.61, "c": 5.976}, "sites": [["Cd", "4d", 0, 0.3367, 0], ["Zn", "2a", 0, 0, 0.0014], ["Se", "2b", 0, 0.5, 0.7237], ["Se", "4d", 0, 0.1586, 0.7676]], "relaxed_in": "r²SCAN+rVV10", "starting_structure": "a calculated one from the Alexandria database"}, "ground_state": {"method": "r²SCAN+rVV10", "program": "dft", "energy_above_hull_meV_per_atom": 8, "magnetic_order": "none"}, "notes_on_the_results": {"notes": ["The electrons' response keeps r²SCAN's own gap, which is about 1.2 eV on its k-mesh, though a mesh can miss the band edges. The cell is clamped, as above its acoustic resonances, so the part that a piezoelectric strain adds is left out.", "The product n³r is largest for about the same light and field as r.", "The ratio of n³r to the clamped permittivity along the field is largest for about the same light and field as r."]}, "run_times": {"this_property": ["r²SCAN DFPT Raman tensors and χ⁽²⁾ with their ground state (6 atoms, 72 k-points, 972-point k-mesh for the density and further k-points of its own for the field's response): 19 min on 16 vCPUs (AMD EPYC).", "r²SCAN+rVV10 finite-difference Γ-point phonons with their ground state (6 atoms, 144 k-points): 4.8 min on 4 vCPUs (AMD EPYC 7R43).", "r²SCAN DFPT permittivity and Born charges with their ground state (6 atoms, 144 k-points, 576-point k-mesh for the density and further k-points of its own for the field's response): 4.2 min on 4 vCPUs (Intel Xeon 6975P-C).", "Together these used 5.6 vCPU-hours."]}}